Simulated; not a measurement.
{"material": "amorphous HfO₂", "defect": "Si in place of Hf", "method": "These results are calculated by density functional theory, in the hybrid HSE06 unless a key names another functional. The film is modelled by 6 periodic cells, with no surface, which were chosen from 12 for a low energy and a wide gap. First the learned potential PET-MAD-S 1.6 quenched them from the melt at about 70 K/ps, with springs to keep hot anions from pairing. r²SCAN then aged each by keeping whichever of over 100 local disturbances lowered it, and r²SCAN+rVV10 relaxed it to zero stress. Plain r²SCAN then relaxed its atoms once more. Each site is a random Hf atom of a cell. The film only relaxes about the defect, and isn't melted or annealed with it, so an impurity that was there during growth may be bonded otherwise. Our plane-wave PAW DFT code relaxed each charge at fixed volume and spin, first in r²SCAN (500 eV) from distorted starts and from the neighbouring charges' structures, and then in HSE06 (450 eV) from the best of those, at Γ. Spin–orbit coupling and zero-point motion are left out. Charged cells have Kumagai and Oba's correction, and vertical levels that of Gake et al., both in our own code, with the film's dielectric constants from perturbation theory in r²SCAN, at Γ in one to three of its cells.", "known_error": "In our tests, mostly on vacancies, H and main-group guests in oxides and nitrides, a site's thermodynamic level in HSE06 moved by 0.05 eV in VASP at the same structures (root mean square), by 0.2 in a cell four times as large, and by 0.2 with 60% more starts, which moved a mean of six sites by 0.1. Most hardly moved, and a few by 1 eV or more. Those starts moved HSE06's vertical levels by 0.4 eV, and formation energies in both HSE06 and r²SCAN by 0.2, apart from two sites in Si₃N₄. Where we compared them, HSE06's gaps of such cells lay from about 1.5 eV under measured ones (SiO₂ and AlN) to about 1 over (Nb₂O₅), so whether a level near an edge is in a real film's gap isn't settled.", "check_against_measurements": "In HSE06, eleven vertical levels in amorphous oxides were 0.9 eV from measured absorption, photoemission and detrapping energies (root mean square), which misses our bar of 0.6, though an absorption also has the attraction that these leave out. The error in a change was 1.2 eV, against 2.1 for predicting none. HSE06's thermodynamic levels in two silicate glasses failed against redox potentials in melts: under 80% of pairs were in order, and changes were worse than predicting none. A melt compensates each charge and these cells don't, and the errors follow the defect's charge, by about 1 eV for each unit.", "definitions": "A level is the Fermi level at which two relaxed charges are equal in energy, whatever barrier lies between them. A vertical level keeps the atoms of its first charge, and has no attraction between electron and hole. Each method's edges are its own highest filled and lowest empty levels of the same cell with nothing added. They can be tail states, and they and the film's own traps can lie on the miscoordinated atoms that a fast quench leaves. U is the level at which a charge gains an electron less that at which it loses one. It is given only at sites where every carrier is on or beside the defect, and the spin on the Si changes in both steps with no bond between anions made or broken, so its mean needn't be the difference of the mean levels. A carrier counts as spread if under about half of it lies in a sphere of 15 atoms' volume. So small a cell can't hold a shallow, hydrogen-like state. A state with no unpaired electron is spin-restricted. Each method has its own state of each charge, which is the lowest that it found, except that one with a spread carrier has to be 0.7 eV lower to count, and one with a carrier trapped elsewhere 0.5 eV. Charges that weren't tried can be lower, as the film itself can trap further carriers. A bond is any contact within 0.45 Å of the covalent radii's sum that no third atom bridges at over 80°. Formation energies have the Fermi level at the method's own valence edge, and exchange atoms with Si and hcp Hf. They leave out what the glass itself gained, where undoing the defect shows a gain. If the Si held all the change, its formal valence would be the charge plus 4. An atom's spin or share is that in its Voronoi cell.", "charges_tried": ["+1", "0", "−1", "−2"], "site": "5 of 6", "place_angstrom": [2.32, 7.56, 9.04], "bonds_of_the_Hf_that_was_there_in_r2scan": "O at 2.02, O at 2.04, O at 2.06, O at 2.13, O at 2.16, O at 2.27, O at 2.37 Å", "the_host_cells_atoms_by_number_of_bonds_in_r2scan": {"Hf": {"5": 1, "6": 17, "7": 16, "8": 1, "9": 1}, "O": {"2": 2, "3": 48, "4": 22}}, "structure_before_relaxing_made_from_the_r2scan_host": {"lattice_angstrom": [[11.121, 0.202, -0.323], [0.203, 11.042, -0.149], [-0.323, -0.149, 10.817]], "positions_angstrom": {"Hf1": [4.98, 5.27, 3.17], "Hf2": [10.66, 5.91, 9.07], "Hf3": [10.78, 9.32, 4.62], "Hf4": [8.72, 0.39, 9.89], "Hf5": [1.1, 0.61, 3.82], "Hf6": [5.89, 2.84, 9.09], "Hf7": [9.4, 3.11, 7.99], "Hf8": [2.0, 3.44, 8.98], "Hf9": [10.93, 4.09, 4.29], "Hf10": [3.6, 10.79, 1.56], "Hf11": [7.27, 9.58, 3.83], "Hf12": [7.41, 6.51, 8.43], "Hf13": [3.95, 2.83, 0.96], "Hf14": [3.06, 3.45, 5.33], "Hf15": [5.07, 8.08, 0.46], "Hf16": [4.77, 7.04, 6.09], "Hf17": [9.9, 5.91, 1.85], "Hf18": [1.32, 6.04, 6.31], "Hf19": [1.15, 1.34, 0.29], "Hf20": [9.69, 2.65, 1.61], "Hf21": [2.74, 8.35, 3.7], "Hf22": [10.43, 8.99, 8.41], "Hf23": [6.66, 0.23, 1.15], "Hf24": [2.11, 5.66, 0.87], "Hf25": [8.87, 1.4, 5.24], "Hf26": [3.83, 10.67, 5.91], "Hf27": [0.79, 0.04, 7.75], "Hf28": [7.2, 9.42, 6.94], "Hf29": [5.41, 1.33, 4.02], "Hf30": [8.52, 8.48, 0.38], "Hf31": [6.93, 5.32, 0.62], "Hf32": [4.43, 10.72, 9.2], "Hf33": [6.43, 3.91, 5.71], "Hf34": [0.59, 8.79, 1.26], "Hf35": [8.18, 6.65, 5.09], "O36": [8.67, 4.35, 1.07], "O37": [10.14, 7.97, 1.64], "O38": [5.57, 1.1, 10.1], "O39": [9.6, 5.77, 3.84], "O40": [1.12, 7.64, 5.08], "O41": [0.56, 7.69, 10.29], "O42": [5.56, 6.47, 1.66], "O43": [5.19, 10.17, 0.38], "O44": [9.01, 8.42, 4.2], "O45": [1.25, 2.38, 4.8], "O46": [3.94, 3.25, 9.78], "O47": [5.96, 7.8, 7.59], "O48": [0.91, 9.47, 3.23], "O49": [6.46, 4.76, 9.46], "O50": [1.7, 5.43, 9.55], "O51": [2.92, 0.15, 7.9], "O52": [0.31, 6.98, 7.92], "O53": [10.58, -0.02, 9.11], "O54": [3.12, 10.57, 3.61], "O55": [3.07, 6.75, 7.3], "O56": [9.07, 7.45, 9.44], "O57": [3.5, 6.95, 0.02], "O58": [9.49, 2.67, 3.74], "O59": [3.82, 1.52, 5.39], "O60": [0.0, 3.83, 8.78], "O61": [4.81, 3.33, 3.99], "O62": [5.56, 10.47, 4.6], "O63": [1.73, 7.18, 2.15], "O64": [0.06, 5.55, 0.54], "O65": [4.97, 1.23, 2.02], "O66": [7.13, 9.21, 1.81], "O67": [4.55, 5.03, 5.66], "O68": [10.21, 1.58, 6.78], "O69": [8.44, 3.38, 6.28], "O70": [6.57, 8.01, 5.03], "O71": [6.51, 7.24, 10.26], "O72": [10.36, 2.31, -0.39], "O73": [5.53, 10.49, 7.42], "O74": [10.8, 5.14, 6.0], "O75": [7.87, 2.03, 8.84], "O76": [2.0, 3.34, 0.27], "O77": [7.16, 0.42, 3.14], "O78": [8.53, 7.67, 6.91], "O79": [7.39, 10.06, 10.35], "O80": [1.75, 4.89, 4.66], "O81": [3.7, 8.69, 5.56], "O82": [8.36, -1.0, 8.35], "O83": [6.99, 5.67, 6.59], "O84": [2.42, 1.56, 2.18], "O85": [3.38, 4.58, 2.01], "O86": [4.05, 6.82, 4.01], "O87": [1.18, 1.61, 9.02], "O88": [6.84, 5.29, 4.09], "O89": [5.77, 3.83, 1.31], "O90": [3.92, 8.78, 2.04], "O91": [2.39, 3.99, 7.09], "O92": [8.87, 5.04, 8.53], "O93": [8.27, 1.39, 0.86], "O94": [10.12, 9.84, -0.04], "O95": [8.08, 10.58, 5.48], "O96": [11.11, 1.24, 1.8], "O97": [1.44, 9.28, 8.47], "O98": [1.82, 10.35, 0.72], "O99": [5.49, 3.0, 7.24], "O100": [10.67, 9.74, 6.53], "O101": [1.69, 10.79, 5.66], "O102": [6.91, 2.06, 5.01], "O103": [10.45, 11.26, 4.11], "O104": [3.31, 0.96, -0.1], "O105": [8.13, 6.72, 1.45], "O106": [3.96, 8.71, 9.39], "O107": [11.02, 4.19, 2.27], "Si108": [2.32, 7.56, 9.04]}}, "gap_in_hse06_ev": 5.72, "gap_in_r2scan_ev": 4.56, "levels": [{"charges": "+1/0", "above_valence_edge_in_hse06_ev": 1.12, "below_conduction_edge_in_hse06_ev": 4.59, "above_valence_edge_in_r2scan_ev": 0.43, "notes_on_hse06": ["Here a carrier lies mainly on the film's atoms beyond the defect's first neighbours at charge +1, in a trap that the film has anyway or that the defect made."]}, {"charges": "0/−1", "above_valence_edge_in_hse06_ev": 4.85, "below_conduction_edge_in_hse06_ev": 0.87, "above_valence_edge_in_r2scan_ev": 4.0, "notes_on_hse06": ["Here a carrier lies mainly on the film's atoms beyond the defect's first neighbours at charge −1, in a trap that the film has anyway or that the defect made."]}, {"charges": "−1/−2", "above_valence_edge_in_hse06_ev": 4.72, "below_conduction_edge_in_hse06_ev": 0.99, "above_valence_edge_in_r2scan_ev": 3.89, "notes_on_hse06": ["Here a carrier lies mainly on the film's atoms beyond the defect's first neighbours at charge −1, in a trap that the film has anyway or that the defect made."]}, {"charges": "0/−2", "above_valence_edge_in_hse06_ev": 4.79, "below_conduction_edge_in_hse06_ev": 0.93, "above_valence_edge_in_r2scan_ev": 3.95}], "vertical_levels": [{"from_charge": "−2", "to_charge": "−1", "above_valence_edge_in_hse06_ev": 2.48, "below_conduction_edge_in_hse06_ev": 3.23}], "states_in_hse06": [{"charge": "+1", "unpaired_electrons": 1, "carriers": "some trapped elsewhere in the film", "lowest_of_the_charges_tried_at_fermi_levels": "below 1.12 eV", "formation_energy_in_r2scan_ev": 3.12, "correction_included_in_hse06_ev": -0.18, "bonds_of_the_added_Si": "O at 1.63, O at 1.66, O at 1.66, O at 1.67 Å", "atoms_with_most_spin": [{"atom": "O57", "spin": 0.77, "from_the_added_atom_angstrom": 2.9, "bonds": "Hf at 2.09, Hf at 2.13 Å"}, {"atom": "O42", "spin": 0.16, "from_the_added_atom_angstrom": 4.9, "bonds": "Hf at 2.03, Hf at 2.05, Hf at 2.08 Å"}], "other_minima": [{"uncorrected_energy_over_this_in_hse06_ev": 0.27, "unpaired_electrons": 1}], "unpaired_electrons_tried_in_either_method": [1], "starts": {"HSE06": 3, "r²SCAN": 12}, "largest_force_ev_per_angstrom": 0.038, "relaxed_positions_of_atoms_that_moved_over_0.15_angstrom": {"Hf2": [10.56, 5.75, 9.07], "Hf3": [10.75, 9.06, 4.39], "Hf4": [8.6, 0.72, 9.59], "Hf7": [9.39, 3.46, 7.35], "Hf8": [1.9, 3.26, 9.0], "Hf11": [7.22, 9.43, 3.76], "Hf15": [5.22, 8.15, 0.47], "Hf17": [10.02, 5.99, 1.94], "Hf18": [1.27, 5.99, 6.55], "Hf22": [10.03, 8.89, 8.13], "Hf23": [6.83, 0.29, 1.15], "Hf24": [2.21, 5.66, 0.69], "Hf25": [8.82, 1.11, 4.86], "Hf27": [0.7, -0.1, 7.71], "Hf28": [6.99, 9.42, 6.84], "Hf30": [8.8, 8.48, 0.34], "Hf33": [6.29, 4.01, 5.65], "Hf34": [0.91, 8.61, 1.11], "Hf35": [8.16, 6.45, 5.16], "O36": [8.82, 4.49, 1.02], "O37": [10.3, 8.13, 1.73], "O38": [5.85, 0.96, 9.83], "O39": [9.75, 5.79, 3.95], "O41": [1.7, 7.49, 10.37], "O42": [5.69, 6.57, 1.69], "O43": [5.38, 10.22, 0.26], "O44": [8.9, 8.24, 4.15], "O47": [5.81, 7.91, 7.67], "O48": [1.04, 9.34, 3.15], "O50": [1.56, 5.17, 9.5], "O51": [2.81, -0.01, 7.9], "O52": [-0.05, 6.87, 7.96], "O53": [10.16, -0.05, 8.62], "O55": [2.73, 7.0, 7.7], "O56": [8.97, 7.3, 9.42], "O57": [4.07, 6.46, 0.05], "O58": [9.43, 2.61, 3.6], "O60": [-0.22, 3.59, 8.93], "O63": [1.9, 7.06, 2.15], "O64": [0.12, 5.87, 0.56], "O67": [4.33, 5.08, 5.7], "O68": [10.0, 1.79, 6.32], "O69": [8.35, 4.32, 5.81], "O72": [10.36, 2.01, -0.32], "O73": [5.4, 10.58, 7.3], "O74": [10.85, 4.78, 6.22], "O75": [7.95, 2.32, 8.49], "O77": [7.32, 0.4, 3.17], "O79": [8.19, 10.31, 10.82], "O80": [1.63, 4.87, 4.82], "O82": [7.95, -1.11, 8.45], "O83": [6.57, 5.83, 6.62], "O87": [1.09, 1.39, 9.09], "O88": [6.73, 5.42, 4.06], "O92": [8.76, 5.12, 8.33], "O93": [8.01, 1.85, 0.74], "O94": [10.66, 9.19, -0.59], "O95": [8.05, 10.43, 5.39], "O97": [1.26, 9.16, 8.49], "O100": [10.65, 9.62, 6.29], "O102": [6.99, 2.11, 5.16], "O103": [10.46, 11.02, 3.89], "O105": [8.27, 6.8, 1.45], "O106": [3.75, 8.76, 9.48], "Si108": [2.35, 8.03, 8.94]}}, {"charge": "0", "unpaired_electrons": 0, "lowest_of_the_charges_tried_at_fermi_levels": "above 1.12 eV and below 4.79 eV", "formation_energy_in_r2scan_ev": 3.55, "bonds_of_the_added_Si": "O at 1.63, O at 1.65, O at 1.65, O at 1.66 Å", "unpaired_electrons_tried_in_either_method": [0], "starts": {"HSE06": 1, "r²SCAN": 14}, "largest_force_ev_per_angstrom": 0.039, "relaxed_positions_of_atoms_that_moved_over_0.15_angstrom": {"Hf1": [4.98, 5.3, 3.0], "Hf2": [10.57, 5.77, 9.07], "Hf3": [10.71, 9.11, 4.34], "Hf4": [8.59, 0.73, 9.59], "Hf7": [9.37, 3.48, 7.39], "Hf8": [1.85, 3.22, 9.02], "Hf10": [3.76, 10.77, 1.54], "Hf11": [7.22, 9.45, 3.77], "Hf12": [7.27, 6.59, 8.46], "Hf17": [10.09, 5.99, 1.93], "Hf18": [1.18, 6.13, 6.52], "Hf19": [1.2, 1.31, 0.44], "Hf22": [9.99, 8.93, 8.12], "Hf23": [6.83, 0.28, 1.16], "Hf24": [2.33, 5.76, 0.57], "Hf25": [8.8, 1.13, 4.86], "Hf27": [0.69, -0.08, 7.69], "Hf28": [6.95, 9.42, 6.83], "Hf30": [8.8, 8.51, 0.37], "Hf31": [7.06, 5.43, 0.66], "Hf33": [6.27, 4.03, 5.69], "Hf34": [0.89, 8.63, 1.1], "Hf35": [8.15, 6.46, 5.17], "O36": [8.84, 4.5, 1.02], "O37": [10.31, 8.17, 1.77], "O38": [5.84, 0.97, 9.85], "O39": [9.76, 5.81, 3.97], "O41": [1.55, 7.53, 10.31], "O42": [5.83, 6.65, 1.79], "O43": [5.39, 10.16, 0.27], "O44": [8.88, 8.25, 4.16], "O47": [5.78, 7.93, 7.69], "O48": [1.05, 9.37, 3.15], "O50": [1.54, 5.17, 9.4], "O51": [2.8, -0.02, 7.9], "O52": [-0.1, 6.92, 7.94], "O53": [10.11, -0.01, 8.54], "O55": [2.67, 7.05, 7.67], "O57": [4.07, 6.44, -0.08], "O58": [9.39, 2.63, 3.61], "O60": [-0.27, 3.57, 9.0], "O61": [4.9, 3.42, 4.08], "O63": [1.93, 7.1, 2.1], "O64": [0.14, 5.89, 0.55], "O67": [4.27, 5.06, 5.89], "O68": [10.01, 1.86, 6.28], "O69": [8.35, 4.34, 5.83], "O72": [10.35, 1.98, -0.3], "O73": [5.38, 10.6, 7.3], "O74": [10.86, 4.81, 6.29], "O75": [7.95, 2.35, 8.52], "O77": [7.31, 0.45, 3.2], "O79": [8.15, 10.33, 10.77], "O80": [1.61, 4.89, 4.93], "O82": [7.92, -1.09, 8.43], "O83": [6.57, 5.85, 6.65], "O87": [1.05, 1.34, 9.14], "O88": [6.7, 5.43, 4.11], "O89": [5.79, 4.0, 1.37], "O91": [2.42, 3.39, 7.17], "O92": [8.76, 5.16, 8.34], "O93": [8.0, 1.86, 0.77], "O94": [10.62, 9.28, -0.57], "O95": [8.06, 10.44, 5.4], "O97": [1.21, 9.19, 8.47], "O100": [10.63, 9.63, 6.26], "O102": [6.98, 2.14, 5.19], "O103": [10.45, 11.06, 3.87], "O105": [8.35, 6.8, 1.44], "O106": [3.67, 8.8, 9.46], "Si108": [2.29, 8.06, 8.93]}}, {"charge": "−1", "unpaired_electrons": 1, "carriers": "some trapped elsewhere in the film", "formation_energy_in_r2scan_ev": 7.55, "correction_included_in_hse06_ev": 0.33, "bonds_of_the_added_Si": "O at 1.64, O at 1.65, O at 1.66, O at 1.66 Å", "atoms_with_most_spin": [{"atom": "Hf18", "spin": 0.41, "from_the_added_atom_angstrom": 3.3, "bonds": "O at 2.04, O at 2.10, O at 2.10, O at 2.11, O at 2.18 Å"}, {"atom": "Hf3", "spin": 0.11, "from_the_added_atom_angstrom": 5.1, "bonds": "O at 2.00, O at 2.05, O at 2.05, O at 2.05, O at 2.20, O at 2.76 Å"}], "other_minima": [{"uncorrected_energy_over_this_in_hse06_ev": 0.59, "unpaired_electrons": 1, "carriers": "on or beside the defect"}], "unpaired_electrons_tried_in_either_method": [1], "starts": {"HSE06": 3, "r²SCAN": 17}, "largest_force_ev_per_angstrom": 0.023, "relaxed_positions_of_atoms_that_moved_over_0.15_angstrom": {"Hf1": [4.99, 5.3, 3.0], "Hf2": [10.55, 5.74, 9.1], "Hf3": [10.72, 9.02, 4.34], "Hf4": [8.55, 0.72, 9.58], "Hf7": [9.36, 3.48, 7.37], "Hf8": [1.82, 3.2, 9.02], "Hf9": [10.84, 3.96, 4.37], "Hf10": [3.75, 10.77, 1.53], "Hf11": [7.2, 9.43, 3.78], "Hf12": [7.26, 6.58, 8.47], "Hf17": [10.07, 5.95, 1.92], "Hf18": [0.95, 6.26, 6.41], "Hf19": [1.19, 1.29, 0.43], "Hf22": [9.97, 8.92, 8.13], "Hf23": [6.82, 0.27, 1.16], "Hf24": [2.35, 5.77, 0.56], "Hf25": [8.79, 1.1, 4.85], "Hf27": [0.66, -0.08, 7.67], "Hf28": [6.92, 9.41, 6.84], "Hf30": [8.79, 8.5, 0.39], "Hf31": [7.04, 5.42, 0.65], "Hf33": [6.26, 4.03, 5.68], "Hf34": [0.88, 8.62, 1.1], "Hf35": [8.19, 6.48, 5.19], "O36": [8.83, 4.49, 0.98], "O37": [10.31, 8.13, 1.77], "O38": [5.84, 0.95, 9.83], "O39": [9.74, 5.76, 3.92], "O40": [1.24, 7.61, 4.92], "O41": [1.56, 7.53, 10.32], "O42": [5.8, 6.64, 1.78], "O43": [5.39, 10.16, 0.24], "O44": [8.84, 8.24, 4.13], "O45": [1.23, 2.36, 4.63], "O47": [5.75, 7.91, 7.7], "O48": [1.04, 9.39, 3.1], "O50": [1.53, 5.14, 9.42], "O51": [2.78, -0.04, 7.89], "O52": [-0.12, 6.93, 8.08], "O53": [10.06, 0.0, 8.5], "O55": [2.56, 7.11, 7.6], "O56": [8.95, 7.31, 9.47], "O57": [4.09, 6.42, -0.12], "O58": [9.37, 2.59, 3.59], "O60": [-0.28, 3.55, 9.0], "O63": [1.97, 7.12, 2.08], "O64": [0.16, 5.87, 0.57], "O67": [4.27, 5.04, 5.89], "O68": [10.0, 1.85, 6.26], "O69": [8.34, 4.33, 5.82], "O72": [10.33, 1.95, -0.31], "O73": [5.37, 10.61, 7.29], "O74": [10.82, 4.77, 6.29], "O75": [7.94, 2.35, 8.51], "O77": [7.3, 0.43, 3.2], "O78": [8.38, 7.72, 6.96], "O79": [8.15, 10.33, 10.79], "O80": [1.55, 4.87, 4.95], "O82": [7.88, -1.1, 8.46], "O83": [6.56, 5.85, 6.64], "O87": [1.03, 1.32, 9.15], "O88": [6.71, 5.44, 4.11], "O89": [5.79, 3.99, 1.37], "O91": [2.44, 3.16, 7.17], "O92": [8.75, 5.15, 8.33], "O93": [7.97, 1.86, 0.77], "O94": [10.6, 9.27, -0.57], "O95": [8.04, 10.42, 5.41], "O97": [1.16, 9.23, 8.52], "O100": [10.66, 9.59, 6.26], "O102": [6.97, 2.13, 5.18], "O103": [10.43, 11.0, 3.89], "O105": [8.33, 6.78, 1.44], "O106": [3.65, 8.79, 9.44], "Si108": [2.25, 8.07, 8.91]}}, {"charge": "−2", "unpaired_electrons": 0, "carriers": "on or beside the defect", "lowest_of_the_charges_tried_at_fermi_levels": "above 4.79 eV", "formation_energy_in_r2scan_ev": 11.44, "correction_included_in_hse06_ev": 0.81, "bonds_of_the_added_Si": "O at 1.69, O at 1.73, O at 1.74, Hf at 2.93 Å", "unpaired_electrons_tried_in_either_method": [0, 2], "starts": {"HSE06": 1, "r²SCAN": 34}, "largest_force_ev_per_angstrom": 0.025, "relaxed_positions_of_atoms_that_moved_over_0.15_angstrom": {"Hf1": [5.04, 5.19, 3.06], "Hf2": [10.49, 5.82, 9.05], "Hf3": [10.79, 9.14, 4.45], "Hf4": [8.46, 0.79, 9.64], "Hf6": [5.8, 2.97, 9.01], "Hf7": [9.38, 3.47, 7.48], "Hf8": [1.77, 3.27, 9.07], "Hf9": [10.81, 4.1, 4.53], "Hf11": [7.32, 9.41, 3.81], "Hf12": [7.19, 6.61, 8.41], "Hf14": [2.89, 3.45, 5.46], "Hf15": [4.99, 7.96, 0.37], "Hf16": [4.75, 6.83, 5.98], "Hf17": [10.05, 5.97, 1.95], "Hf18": [1.32, 6.28, 6.77], "Hf19": [1.15, 1.36, 0.5], "Hf22": [9.92, 9.03, 8.2], "Hf24": [2.25, 5.75, 0.63], "Hf25": [8.87, 1.11, 4.97], "Hf27": [0.62, 0.0, 7.74], "Hf28": [6.85, 9.42, 6.77], "Hf29": [5.62, 1.3, 4.12], "Hf30": [8.74, 8.51, 0.39], "Hf33": [6.46, 3.92, 5.53], "Hf34": [0.83, 8.66, 1.16], "Hf35": [8.18, 6.51, 5.18], "O36": [8.78, 4.48, 1.07], "O37": [10.27, 8.14, 1.75], "O38": [5.76, 1.03, 9.85], "O39": [9.83, 5.87, 4.02], "O41": [1.44, 7.55, 10.45], "O42": [5.74, 6.59, 1.75], "O43": [5.36, 10.14, 0.29], "O44": [8.99, 8.26, 4.17], "O47": [5.73, 7.88, 7.6], "O48": [1.05, 9.37, 3.2], "O50": [1.47, 5.25, 9.32], "O51": [2.74, -0.02, 7.92], "O52": [-0.21, 7.05, 8.02], "O53": [9.96, 0.12, 8.54], "O55": [3.26, 6.02, 6.91], "O56": [8.89, 7.36, 9.45], "O57": [3.95, 6.39, -0.1], "O58": [9.35, 2.62, 3.7], "O59": [3.89, 1.57, 5.21], "O60": [-0.36, 3.57, 9.17], "O61": [5.62, 3.23, 3.7], "O62": [5.67, 10.41, 4.73], "O63": [1.83, 7.04, 2.18], "O64": [0.07, 5.8, 0.55], "O67": [4.52, 4.75, 5.14], "O68": [10.1, 1.87, 6.37], "O69": [8.52, 4.29, 5.77], "O72": [10.28, 1.97, -0.21], "O73": [5.32, 10.61, 7.36], "O74": [10.93, 4.84, 6.52], "O75": [7.88, 2.41, 8.55], "O77": [7.34, 0.42, 3.24], "O78": [8.34, 7.73, 6.94], "O79": [7.98, 10.29, 10.68], "O80": [1.53, 4.89, 5.07], "O82": [7.82, -1.05, 8.38], "O83": [6.54, 5.76, 6.58], "O87": [1.0, 1.38, 9.22], "O88": [6.89, 5.47, 4.03], "O89": [5.76, 3.97, 1.19], "O91": [2.43, 3.09, 7.24], "O92": [8.7, 5.19, 8.29], "O93": [7.98, 1.8, 0.85], "O94": [10.52, 9.35, -0.49], "O95": [8.17, 10.38, 5.42], "O96": [11.14, 1.37, 1.95], "O97": [1.02, 9.41, 8.76], "O99": [5.47, 3.22, 7.18], "O100": [10.67, 9.7, 6.34], "O102": [7.04, 1.94, 5.42], "O103": [10.5, 11.07, 3.91], "O105": [8.31, 6.79, 1.43], "O106": [3.53, 8.84, 9.55], "O107": [10.95, 4.2, 2.43], "Si108": [2.08, 8.11, 8.94]}}]}